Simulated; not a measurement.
{"series": "one dangling bond's passivants (at H160, a dangling bond on Ga, backed by three N) in a stack of Si₃N₄ on the polar faces of Al₀.₂₅Ga₀.₇₅N, by the passivant", "what_changes": "the passivant", "about": "These values are gathered from the members' own records, and the series may have further members that aren't given here. A pair of members is compared in the methods that have both. The methods disagree on it if two put it in opposite orders, each by more than any stated margin, and it's otherwise too close to tell if one is within that margin. Signs are counted likewise. A percentage is null where the mean size is within the margin. Agreement between methods doesn't show that they're right.", "quantities": [{"quantity": "the binding energy against the free atoms or radicals, in eV, with the Fermi level at mid-gap in Al₀.₂₅Ga₀.₇₅N", "methods_and_checks": ["Plane-wave PAW DFT, with waves that fade out about a cutoff of 510 eV and end at 561, the one k-point (¼, ¼, ¼) and 0.01 eV of Gaussian smearing. The meta-GGA r²SCAN and the screened hybrid HSE06 each relaxed all the atoms, at a fixed lattice. The learned potential PET-MAD proposed the forms. Each defect is in its lowest held charge, and a group such as OH is whole unless a note says otherwise. A layer's band edges are calculated apart, in the same functional on a k-mesh, and lined up by the potential at its inner atoms. They are the bulk material's, and lack a thin layer's confinement, though a monolayer's are those of the lone sheet. A crystal's have r²SCAN's shift from spin–orbit coupling, which nothing else has, and a glass's lie in the tails of its bands. Against 10 measured activation energies of H₂'s reaction with dangling bonds and of the H's loss, with zero-point terms, HSE06 was 0.35 eV off on average (16% of their size). That missed our marks, but beat predicting no change between like cases. The others' mean misses were: HISS 0.36 eV (17%), r²SCAN 0.39 eV (18%). At the Si and Ge of a channel, its barriers counted from H₂ in the gas were on average 0.33 eV too low (21%), and its energies to free an H atom 0.48 eV too high (18%). Some of the measured barriers count from H₂ dissolved in the oxide, which could move that first error by 0.1 eV (6%) either way. Those are all in Si, SiGe, SiC or SiO₂, and no other material's, passivant's or step's energy was checked. r²SCAN's anharmonic X–H stretches were on average 2.6% from 12 measured ones, some of them on free surfaces. That failed our check, as it did no better between like cases than predicting no change. Against 10 measured levels of dangling bonds at Si and SiC under SiO₂, HSE06 was 0.58 eV off on average (28% of the gap). That failed our check, as it did no better between like cases than predicting no change. On Si its +1/0 levels were on average 0.31 eV too low (28%), and its 0/−1 levels 0.13 eV too high (12%). On SiC those of a C adatom over a second-layer C, which may not be the measured centre, were 2.01 eV too high (62%). On the hollow site, which was tried afterwards, its +1/0 level was 0.43 eV too low (13%), and its 0/−1 level 0.92 eV too high (28%). Against 46 measured levels of main-group defects in bulk crystals, placed in the middle of such stacks' channels, HSE06 gave a value for 43, and was 0.13 eV off on average (7% of the gap). That missed our marks, but beat predicting no change between like cases. Against 24 measured levels of transition metals placed likewise, HSE06 was 0.18 eV off on average (13% of the gap). That passed our check. Against 9 measured levels in insulators, which are less surely assigned, HSE06 gave a value for 7, and was 0.54 eV off on average (8% of the insulator's calculated gap), mostly too low. That missed our marks, but beat predicting no change between like cases. Against 36 measured valence offsets at insulators, HSE06 was 0.73 eV off on average (36% of their size), mostly too low. That missed our marks, but beat predicting no change between like cases. HSE06's isotropic hyperfine couplings were a median of 22% from 9 measured ones. That missed our marks, but beat predicting no change between like cases. For Si₃N₄ on the polar faces of Al₀.₂₅Ga₀.₇₅N, the HSE06 barrier for holes from Al₀.₂₅Ga₀.₇₅N into amorphous Si₃N₄, at its (0001) face, is 0.83 eV (19% of the latter layer's calculated gap) under one laboratory's measurement. For Si₃N₄ on the polar faces of Al₀.₂₅Ga₀.₇₅N, the HSE06 barrier for electrons from Al₀.₂₅Ga₀.₇₅N into amorphous Si₃N₄, at its (0001) face, is 0.70 eV (94%) over one laboratory's measurement. At the nitride's K centre (a dangling bond on Si with three N behind it), HSE06 had the neutral's spin on that Si, as measured, at 6 of 6 sites, and the measured negative U at 2 of 6 sites (with no value at 1). The mean of its two levels was 1.22 eV too low (27% of the gap). This is no independent check. "], "members": [{"member": "Br", "note": "At mid-gap HSE06 has the charge +1 when bare, and 0 with the passivant. The stack was built round an H atom at this site, so a larger passivant may have less room than one that was there as the insulator grew. In HSE06 the passivant isn't only a cap, as it also bonds to other atoms: in charge +1 and 0, Si201. Such a charge's energies aren't those of one bond. Bare: In HSE06's charge −1 every held start rebonded, so that the defect left the site at which it was made, or spread into the glass. A level to a charge that stayed includes that rearrangement, which needn't be undone when the carrier returns. ", "HSE06": 1.09, "HISS": 1.2, "r²SCAN": 1.49}, {"member": "Cl", "note": "At mid-gap HSE06 has the charge +1 when bare, and 0 with the passivant. The stack was built round an H atom at this site, so a larger passivant may have less room than one that was there as the insulator grew. In HSE06 the passivant isn't only a cap, as it also bonds to other atoms: in charge +1 and 0, Si201. Such a charge's energies aren't those of one bond. Bare: In HSE06's charge −1 every held start rebonded, so that the defect left the site at which it was made, or spread into the glass. A level to a charge that stayed includes that rearrangement, which needn't be undone when the carrier returns. ", "HSE06": 2.43, "HISS": 2.54, "r²SCAN": 2.84}, {"member": "F", "note": "At mid-gap HSE06 has the charge +1 when bare, and 0 with the passivant. The stack was built round an H atom at this site, so a larger passivant may have less room than one that was there as the insulator grew. In HSE06 the passivant isn't only a cap, as it also bonds to other atoms: in charge +2, +1 and 0, Si201. Such a charge's energies aren't those of one bond. Bare: In HSE06's charge −1 every held start rebonded, so that the defect left the site at which it was made, or spread into the glass. A level to a charge that stayed includes that rearrangement, which needn't be undone when the carrier returns. ", "HSE06": 5.11, "HISS": 5.24, "r²SCAN": 5.61}, {"member": "H", "note": "At mid-gap HSE06 has the charge +1 when bare, and 0 with the passivant. At the valence edge the capped site is only metastable, as HSE06 puts it 3.43 eV over the bare defect and a separate proton. The energies given are the capped site's, and no form with the H as a proton beside the bare defect is counted. Bare: In HSE06's charge −1 every held start rebonded, so that the defect left the site at which it was made, or spread into the glass. A level to a charge that stayed includes that rearrangement, which needn't be undone when the carrier returns.", "HSE06": 2.46, "HISS": 2.5, "r²SCAN": 2.8}, {"member": "NH₂", "note": "At mid-gap HSE06 has the charge +1 when bare, and 0 with the passivant. The stack was built round an H atom at this site, so a larger passivant may have less room than one that was there as the insulator grew. In HSE06 the passivant isn't only a cap, as it also bonds to other atoms: in charge +2, +1 and 0, Si201. Such a charge's energies aren't those of one bond. Bare: In HSE06's charge −1 every held start rebonded, so that the defect left the site at which it was made, or spread into the glass. A level to a charge that stayed includes that rearrangement, which needn't be undone when the carrier returns. ", "HSE06": 3.54, "HISS": 3.67, "r²SCAN": 3.88}, {"member": "O", "note": "At mid-gap HSE06 has the charge +1 when bare, and −1 with the passivant. The stack was built round an H atom at this site, so a larger passivant may have less room than one that was there as the insulator grew. In HSE06 the passivant isn't only a cap, as it also bonds to other atoms: in charge −1, Si201. Such a charge's energies aren't those of one bond. Bare: In HSE06's charge −1 every held start rebonded, so that the defect left the site at which it was made, or spread into the glass. A level to a charge that stayed includes that rearrangement, which needn't be undone when the carrier returns.", "HSE06": 5.49, "HISS": 5.62, "r²SCAN": 6.24}, {"member": "OH", "note": "At mid-gap HSE06 has the charge +1 when bare, and 0 with the passivant. The stack was built round an H atom at this site, so a larger passivant may have less room than one that was there as the insulator grew. In HSE06 the passivant isn't only a cap, as it also bonds to other atoms: in charge +2, +1 and 0, Si201. Such a charge's energies aren't those of one bond. Bare: In HSE06's charge −1 every held start rebonded, so that the defect left the site at which it was made, or spread into the glass. A level to a charge that stayed includes that rearrangement, which needn't be undone when the carrier returns. ", "HSE06": 4.34, "HISS": 4.44, "r²SCAN": 4.77}], "agreement": {"margin": 0.05, "all methods": {"on_each_member's_sign": {"agree": 7, "disagree": 0}, "on_each_pair's_order": {"agree": 20, "disagree": 0, "too_close_to_tell": 1}}, "HISS against HSE06": {"on_each_member's_sign": {"agree": 7, "disagree": 0}, "on_each_pair's_order": {"agree": 20, "disagree": 0, "too_close_to_tell": 1}, "mean_difference": 0.107, "mean_absolute_difference_as_percent_of_the_mean_size": 3.1, "mean_absolute_difference_in_changes_between_members_as_percent_of_their_mean_size": 1.7}, "r²SCAN against HSE06": {"on_each_member's_sign": {"agree": 7, "disagree": 0}, "on_each_pair's_order": {"agree": 20, "disagree": 0, "too_close_to_tell": 1}, "mean_difference": 0.453, "mean_absolute_difference_as_percent_of_the_mean_size": 13.0, "mean_absolute_difference_in_changes_between_members_as_percent_of_their_mean_size": 7.7}}}, {"quantity": "the energy that passivation takes up, in eV, with atoms exchanged with their elements and the Fermi level at mid-gap in Al₀.₂₅Ga₀.₇₅N", "methods_and_checks": ["Plane-wave PAW DFT, with waves that fade out about a cutoff of 510 eV and end at 561, the one k-point (¼, ¼, ¼) and 0.01 eV of Gaussian smearing. The meta-GGA r²SCAN and the screened hybrid HSE06 each relaxed all the atoms, at a fixed lattice. The learned potential PET-MAD proposed the forms. Each defect is in its lowest held charge, and a group such as OH is whole unless a note says otherwise. A layer's band edges are calculated apart, in the same functional on a k-mesh, and lined up by the potential at its inner atoms. They are the bulk material's, and lack a thin layer's confinement, though a monolayer's are those of the lone sheet. A crystal's have r²SCAN's shift from spin–orbit coupling, which nothing else has, and a glass's lie in the tails of its bands. Against 10 measured activation energies of H₂'s reaction with dangling bonds and of the H's loss, with zero-point terms, HSE06 was 0.35 eV off on average (16% of their size). That missed our marks, but beat predicting no change between like cases. The others' mean misses were: HISS 0.36 eV (17%), r²SCAN 0.39 eV (18%). At the Si and Ge of a channel, its barriers counted from H₂ in the gas were on average 0.33 eV too low (21%), and its energies to free an H atom 0.48 eV too high (18%). Some of the measured barriers count from H₂ dissolved in the oxide, which could move that first error by 0.1 eV (6%) either way. Those are all in Si, SiGe, SiC or SiO₂, and no other material's, passivant's or step's energy was checked. r²SCAN's anharmonic X–H stretches were on average 2.6% from 12 measured ones, some of them on free surfaces. That failed our check, as it did no better between like cases than predicting no change. Against 10 measured levels of dangling bonds at Si and SiC under SiO₂, HSE06 was 0.58 eV off on average (28% of the gap). That failed our check, as it did no better between like cases than predicting no change. On Si its +1/0 levels were on average 0.31 eV too low (28%), and its 0/−1 levels 0.13 eV too high (12%). On SiC those of a C adatom over a second-layer C, which may not be the measured centre, were 2.01 eV too high (62%). On the hollow site, which was tried afterwards, its +1/0 level was 0.43 eV too low (13%), and its 0/−1 level 0.92 eV too high (28%). Against 46 measured levels of main-group defects in bulk crystals, placed in the middle of such stacks' channels, HSE06 gave a value for 43, and was 0.13 eV off on average (7% of the gap). That missed our marks, but beat predicting no change between like cases. Against 24 measured levels of transition metals placed likewise, HSE06 was 0.18 eV off on average (13% of the gap). That passed our check. Against 9 measured levels in insulators, which are less surely assigned, HSE06 gave a value for 7, and was 0.54 eV off on average (8% of the insulator's calculated gap), mostly too low. That missed our marks, but beat predicting no change between like cases. Against 36 measured valence offsets at insulators, HSE06 was 0.73 eV off on average (36% of their size), mostly too low. That missed our marks, but beat predicting no change between like cases. HSE06's isotropic hyperfine couplings were a median of 22% from 9 measured ones. That missed our marks, but beat predicting no change between like cases. For Si₃N₄ on the polar faces of Al₀.₂₅Ga₀.₇₅N, the HSE06 barrier for holes from Al₀.₂₅Ga₀.₇₅N into amorphous Si₃N₄, at its (0001) face, is 0.83 eV (19% of the latter layer's calculated gap) under one laboratory's measurement. For Si₃N₄ on the polar faces of Al₀.₂₅Ga₀.₇₅N, the HSE06 barrier for electrons from Al₀.₂₅Ga₀.₇₅N into amorphous Si₃N₄, at its (0001) face, is 0.70 eV (94%) over one laboratory's measurement. At the nitride's K centre (a dangling bond on Si with three N behind it), HSE06 had the neutral's spin on that Si, as measured, at 6 of 6 sites, and the measured negative U at 2 of 6 sites (with no value at 1). The mean of its two levels was 1.22 eV too low (27% of the gap). This is no independent check. "], "members": [{"member": "Br", "note": "At mid-gap HSE06 has the charge +1 when bare, and 0 with the passivant. The stack was built round an H atom at this site, so a larger passivant may have less room than one that was there as the insulator grew. In HSE06 the passivant isn't only a cap, as it also bonds to other atoms: in charge +1 and 0, Si201. Such a charge's energies aren't those of one bond. Bare: In HSE06's charge −1 every held start rebonded, so that the defect left the site at which it was made, or spread into the glass. A level to a charge that stayed includes that rearrangement, which needn't be undone when the carrier returns. ", "HSE06": 0.04, "HISS": -0.14, "r²SCAN": -0.34}, {"member": "Cl", "note": "At mid-gap HSE06 has the charge +1 when bare, and 0 with the passivant. The stack was built round an H atom at this site, so a larger passivant may have less room than one that was there as the insulator grew. In HSE06 the passivant isn't only a cap, as it also bonds to other atoms: in charge +1 and 0, Si201. Such a charge's energies aren't those of one bond. Bare: In HSE06's charge −1 every held start rebonded, so that the defect left the site at which it was made, or spread into the glass. A level to a charge that stayed includes that rearrangement, which needn't be undone when the carrier returns. ", "HSE06": -1.13, "HISS": -1.33, "r²SCAN": -1.55}, {"member": "F", "note": "At mid-gap HSE06 has the charge +1 when bare, and 0 with the passivant. The stack was built round an H atom at this site, so a larger passivant may have less room than one that was there as the insulator grew. In HSE06 the passivant isn't only a cap, as it also bonds to other atoms: in charge +2, +1 and 0, Si201. Such a charge's energies aren't those of one bond. Bare: In HSE06's charge −1 every held start rebonded, so that the defect left the site at which it was made, or spread into the glass. A level to a charge that stayed includes that rearrangement, which needn't be undone when the carrier returns. ", "HSE06": -4.33, "HISS": -4.6, "r²SCAN": -4.75}, {"member": "Ge in place of the Ga", "note": "At mid-gap HSE06 has the charge +1 when bare, and 0 with the passivant. Bare: In HSE06's charge −1 every held start rebonded, so that the defect left the site at which it was made, or spread into the glass. A level to a charge that stayed includes that rearrangement, which needn't be undone when the carrier returns. ", "HSE06": 1.08, "HISS": 1.26, "r²SCAN": 0.82}, {"member": "H", "note": "At mid-gap HSE06 has the charge +1 when bare, and 0 with the passivant. At the valence edge the capped site is only metastable, as HSE06 puts it 3.43 eV over the bare defect and a separate proton. The energies given are the capped site's, and no form with the H as a proton beside the bare defect is counted. Bare: In HSE06's charge −1 every held start rebonded, so that the defect left the site at which it was made, or spread into the glass. A level to a charge that stayed includes that rearrangement, which needn't be undone when the carrier returns.", "HSE06": -0.19, "HISS": -0.24}, {"member": "Mg in place of the Ga", "note": "At mid-gap HSE06 has the charge +1 when bare, and 0 with the passivant. Bare: In HSE06's charge −1 every held start rebonded, so that the defect left the site at which it was made, or spread into the glass. A level to a charge that stayed includes that rearrangement, which needn't be undone when the carrier returns. With the passivant: In HSE06's charge −2 every held start rebonded, so that the defect left the site at which it was made, or spread into the glass. A level to a charge that stayed includes that rearrangement, which needn't be undone when the carrier returns.", "HSE06": -0.7, "HISS": -0.82, "r²SCAN": -0.99}, {"member": "NH₂", "note": "At mid-gap HSE06 has the charge +1 when bare, and 0 with the passivant. The stack was built round an H atom at this site, so a larger passivant may have less room than one that was there as the insulator grew. In HSE06 the passivant isn't only a cap, as it also bonds to other atoms: in charge +2, +1 and 0, Si201. Such a charge's energies aren't those of one bond. Bare: In HSE06's charge −1 every held start rebonded, so that the defect left the site at which it was made, or spread into the glass. A level to a charge that stayed includes that rearrangement, which needn't be undone when the carrier returns. ", "HSE06": -2.06, "HISS": -2.32, "r²SCAN": -2.4}, {"member": "O", "note": "At mid-gap HSE06 has the charge +1 when bare, and −1 with the passivant. The stack was built round an H atom at this site, so a larger passivant may have less room than one that was there as the insulator grew. In HSE06 the passivant isn't only a cap, as it also bonds to other atoms: in charge −1, Si201. Such a charge's energies aren't those of one bond. Bare: In HSE06's charge −1 every held start rebonded, so that the defect left the site at which it was made, or spread into the glass. A level to a charge that stayed includes that rearrangement, which needn't be undone when the carrier returns.", "HSE06": -2.78, "HISS": -3.09, "r²SCAN": -3.41}, {"member": "OH", "note": "At mid-gap HSE06 has the charge +1 when bare, and 0 with the passivant. The stack was built round an H atom at this site, so a larger passivant may have less room than one that was there as the insulator grew. In HSE06 the passivant isn't only a cap, as it also bonds to other atoms: in charge +2, +1 and 0, Si201. Such a charge's energies aren't those of one bond. Bare: In HSE06's charge −1 every held start rebonded, so that the defect left the site at which it was made, or spread into the glass. A level to a charge that stayed includes that rearrangement, which needn't be undone when the carrier returns. ", "HSE06": -3.95, "HISS": -4.22, "r²SCAN": -4.32}, {"member": "Si in place of the Ga", "note": "At mid-gap HSE06 has the charge +1 when bare, and +2 with the passivant. Bare: In HSE06's charge −1 every held start rebonded, so that the defect left the site at which it was made, or spread into the glass. A level to a charge that stayed includes that rearrangement, which needn't be undone when the carrier returns. With the passivant: In HSE06's charge +2 every held start rebonded, so that the defect left the site at which it was made, or spread into the glass. A level to a charge that stayed includes that rearrangement, which needn't be undone when the carrier returns."}, {"member": "Zn in place of the Ga", "note": "At mid-gap HSE06 has the charge +1 when bare, and 0 with the passivant. Bare: In HSE06's charge −1 every held start rebonded, so that the defect left the site at which it was made, or spread into the glass. A level to a charge that stayed includes that rearrangement, which needn't be undone when the carrier returns.", "HSE06": 0.49, "HISS": 0.46, "r²SCAN": 0.32}]}, {"quantity": "the level +2/+1 with the passivant, in eV over the valence edge of Al₀.₂₅Ga₀.₇₅N", "methods_and_checks": ["Plane-wave PAW DFT, with waves that fade out about a cutoff of 510 eV and end at 561, the one k-point (¼, ¼, ¼) and 0.01 eV of Gaussian smearing. The meta-GGA r²SCAN and the screened hybrid HSE06 each relaxed all the atoms, at a fixed lattice. The learned potential PET-MAD proposed the forms. Each defect is in its lowest held charge, and a group such as OH is whole unless a note says otherwise. A layer's band edges are calculated apart, in the same functional on a k-mesh, and lined up by the potential at its inner atoms. They are the bulk material's, and lack a thin layer's confinement, though a monolayer's are those of the lone sheet. A crystal's have r²SCAN's shift from spin–orbit coupling, which nothing else has, and a glass's lie in the tails of its bands. Against 10 measured activation energies of H₂'s reaction with dangling bonds and of the H's loss, with zero-point terms, HSE06 was 0.35 eV off on average (16% of their size). That missed our marks, but beat predicting no change between like cases. The others' mean misses were: HISS 0.36 eV (17%), r²SCAN 0.39 eV (18%). At the Si and Ge of a channel, its barriers counted from H₂ in the gas were on average 0.33 eV too low (21%), and its energies to free an H atom 0.48 eV too high (18%). Some of the measured barriers count from H₂ dissolved in the oxide, which could move that first error by 0.1 eV (6%) either way. Those are all in Si, SiGe, SiC or SiO₂, and no other material's, passivant's or step's energy was checked. r²SCAN's anharmonic X–H stretches were on average 2.6% from 12 measured ones, some of them on free surfaces. That failed our check, as it did no better between like cases than predicting no change. Against 10 measured levels of dangling bonds at Si and SiC under SiO₂, HSE06 was 0.58 eV off on average (28% of the gap). That failed our check, as it did no better between like cases than predicting no change. On Si its +1/0 levels were on average 0.31 eV too low (28%), and its 0/−1 levels 0.13 eV too high (12%). On SiC those of a C adatom over a second-layer C, which may not be the measured centre, were 2.01 eV too high (62%). On the hollow site, which was tried afterwards, its +1/0 level was 0.43 eV too low (13%), and its 0/−1 level 0.92 eV too high (28%). Against 46 measured levels of main-group defects in bulk crystals, placed in the middle of such stacks' channels, HSE06 gave a value for 43, and was 0.13 eV off on average (7% of the gap). That missed our marks, but beat predicting no change between like cases. Against 24 measured levels of transition metals placed likewise, HSE06 was 0.18 eV off on average (13% of the gap). That passed our check. Against 9 measured levels in insulators, which are less surely assigned, HSE06 gave a value for 7, and was 0.54 eV off on average (8% of the insulator's calculated gap), mostly too low. That missed our marks, but beat predicting no change between like cases. Against 36 measured valence offsets at insulators, HSE06 was 0.73 eV off on average (36% of their size), mostly too low. That missed our marks, but beat predicting no change between like cases. HSE06's isotropic hyperfine couplings were a median of 22% from 9 measured ones. That missed our marks, but beat predicting no change between like cases. For Si₃N₄ on the polar faces of Al₀.₂₅Ga₀.₇₅N, the HSE06 barrier for holes from Al₀.₂₅Ga₀.₇₅N into amorphous Si₃N₄, at its (0001) face, is 0.83 eV (19% of the latter layer's calculated gap) under one laboratory's measurement. For Si₃N₄ on the polar faces of Al₀.₂₅Ga₀.₇₅N, the HSE06 barrier for electrons from Al₀.₂₅Ga₀.₇₅N into amorphous Si₃N₄, at its (0001) face, is 0.70 eV (94%) over one laboratory's measurement. At the nitride's K centre (a dangling bond on Si with three N behind it), HSE06 had the neutral's spin on that Si, as measured, at 6 of 6 sites, and the measured negative U at 2 of 6 sites (with no value at 1). The mean of its two levels was 1.22 eV too low (27% of the gap). This is no independent check. "], "members": [{"member": "Ge in place of the Ga", "note": "Bare: In HSE06's charge −1 every held start rebonded, so that the defect left the site at which it was made, or spread into the glass. A level to a charge that stayed includes that rearrangement, which needn't be undone when the carrier returns. ", "HSE06": 1.44, "HISS": 1.85, "TASK": 0.85, "r²SCAN": 0.71}, {"member": "Si in place of the Ga", "note": "Bare: In HSE06's charge −1 every held start rebonded, so that the defect left the site at which it was made, or spread into the glass. A level to a charge that stayed includes that rearrangement, which needn't be undone when the carrier returns. With the passivant: In HSE06's charge +2 every held start rebonded, so that the defect left the site at which it was made, or spread into the glass. A level to a charge that stayed includes that rearrangement, which needn't be undone when the carrier returns.", "HSE06": 2.37, "HISS": 2.81, "TASK": 1.9, "r²SCAN": 1.63}], "agreement": {"margin": 0.05, "HISS against HSE06": {"on_each_member's_sign": {"agree": 2, "disagree": 0}, "on_each_pair's_order": {"agree": 1, "disagree": 0}, "mean_difference": 0.425, "mean_absolute_difference_as_percent_of_the_mean_size": 22.3, "mean_absolute_difference_in_changes_between_members_as_percent_of_their_mean_size": 3.2}, "TASK against HSE06": {"on_each_member's_sign": {"agree": 2, "disagree": 0}, "on_each_pair's_order": {"agree": 1, "disagree": 0}, "mean_difference": -0.53, "mean_absolute_difference_as_percent_of_the_mean_size": 27.8, "mean_absolute_difference_in_changes_between_members_as_percent_of_their_mean_size": 12.9}, "r²SCAN against HSE06": {"on_each_member's_sign": {"agree": 2, "disagree": 0}, "on_each_pair's_order": {"agree": 1, "disagree": 0}, "mean_difference": -0.735, "mean_absolute_difference_as_percent_of_the_mean_size": 38.6, "mean_absolute_difference_in_changes_between_members_as_percent_of_their_mean_size": 1.1}}}, {"quantity": "the level +1/0 with the passivant, in eV over the valence edge of Al₀.₂₅Ga₀.₇₅N", "methods_and_checks": ["Plane-wave PAW DFT, with waves that fade out about a cutoff of 510 eV and end at 561, the one k-point (¼, ¼, ¼) and 0.01 eV of Gaussian smearing. The meta-GGA r²SCAN and the screened hybrid HSE06 each relaxed all the atoms, at a fixed lattice. The learned potential PET-MAD proposed the forms. Each defect is in its lowest held charge, and a group such as OH is whole unless a note says otherwise. A layer's band edges are calculated apart, in the same functional on a k-mesh, and lined up by the potential at its inner atoms. They are the bulk material's, and lack a thin layer's confinement, though a monolayer's are those of the lone sheet. A crystal's have r²SCAN's shift from spin–orbit coupling, which nothing else has, and a glass's lie in the tails of its bands. Against 10 measured activation energies of H₂'s reaction with dangling bonds and of the H's loss, with zero-point terms, HSE06 was 0.35 eV off on average (16% of their size). That missed our marks, but beat predicting no change between like cases. The others' mean misses were: HISS 0.36 eV (17%), r²SCAN 0.39 eV (18%). At the Si and Ge of a channel, its barriers counted from H₂ in the gas were on average 0.33 eV too low (21%), and its energies to free an H atom 0.48 eV too high (18%). Some of the measured barriers count from H₂ dissolved in the oxide, which could move that first error by 0.1 eV (6%) either way. Those are all in Si, SiGe, SiC or SiO₂, and no other material's, passivant's or step's energy was checked. r²SCAN's anharmonic X–H stretches were on average 2.6% from 12 measured ones, some of them on free surfaces. That failed our check, as it did no better between like cases than predicting no change. Against 10 measured levels of dangling bonds at Si and SiC under SiO₂, HSE06 was 0.58 eV off on average (28% of the gap). That failed our check, as it did no better between like cases than predicting no change. On Si its +1/0 levels were on average 0.31 eV too low (28%), and its 0/−1 levels 0.13 eV too high (12%). On SiC those of a C adatom over a second-layer C, which may not be the measured centre, were 2.01 eV too high (62%). On the hollow site, which was tried afterwards, its +1/0 level was 0.43 eV too low (13%), and its 0/−1 level 0.92 eV too high (28%). Against 46 measured levels of main-group defects in bulk crystals, placed in the middle of such stacks' channels, HSE06 gave a value for 43, and was 0.13 eV off on average (7% of the gap). That missed our marks, but beat predicting no change between like cases. Against 24 measured levels of transition metals placed likewise, HSE06 was 0.18 eV off on average (13% of the gap). That passed our check. Against 9 measured levels in insulators, which are less surely assigned, HSE06 gave a value for 7, and was 0.54 eV off on average (8% of the insulator's calculated gap), mostly too low. That missed our marks, but beat predicting no change between like cases. Against 36 measured valence offsets at insulators, HSE06 was 0.73 eV off on average (36% of their size), mostly too low. That missed our marks, but beat predicting no change between like cases. HSE06's isotropic hyperfine couplings were a median of 22% from 9 measured ones. That missed our marks, but beat predicting no change between like cases. For Si₃N₄ on the polar faces of Al₀.₂₅Ga₀.₇₅N, the HSE06 barrier for holes from Al₀.₂₅Ga₀.₇₅N into amorphous Si₃N₄, at its (0001) face, is 0.83 eV (19% of the latter layer's calculated gap) under one laboratory's measurement. For Si₃N₄ on the polar faces of Al₀.₂₅Ga₀.₇₅N, the HSE06 barrier for electrons from Al₀.₂₅Ga₀.₇₅N into amorphous Si₃N₄, at its (0001) face, is 0.70 eV (94%) over one laboratory's measurement. At the nitride's K centre (a dangling bond on Si with three N behind it), HSE06 had the neutral's spin on that Si, as measured, at 6 of 6 sites, and the measured negative U at 2 of 6 sites (with no value at 1). The mean of its two levels was 1.22 eV too low (27% of the gap). This is no independent check. "], "members": [{"member": "Ge in place of the Ga", "note": "Bare: In HSE06's charge −1 every held start rebonded, so that the defect left the site at which it was made, or spread into the glass. A level to a charge that stayed includes that rearrangement, which needn't be undone when the carrier returns. ", "HSE06": 1.7, "HISS": 2.19, "TASK": 1.23, "r²SCAN": 1.11}, {"member": "Si in place of the Ga", "note": "Bare: In HSE06's charge −1 every held start rebonded, so that the defect left the site at which it was made, or spread into the glass. A level to a charge that stayed includes that rearrangement, which needn't be undone when the carrier returns. With the passivant: In HSE06's charge +2 every held start rebonded, so that the defect left the site at which it was made, or spread into the glass. A level to a charge that stayed includes that rearrangement, which needn't be undone when the carrier returns.", "HSE06": 2.55, "HISS": 3.18, "TASK": 2.24, "r²SCAN": 1.97}], "agreement": {"margin": 0.05, "HISS against HSE06": {"on_each_member's_sign": {"agree": 2, "disagree": 0}, "on_each_pair's_order": {"agree": 1, "disagree": 0}, "mean_difference": 0.56, "mean_absolute_difference_as_percent_of_the_mean_size": 26.4, "mean_absolute_difference_in_changes_between_members_as_percent_of_their_mean_size": 16.5}, "TASK against HSE06": {"on_each_member's_sign": {"agree": 2, "disagree": 0}, "on_each_pair's_order": {"agree": 1, "disagree": 0}, "mean_difference": -0.39, "mean_absolute_difference_as_percent_of_the_mean_size": 18.4, "mean_absolute_difference_in_changes_between_members_as_percent_of_their_mean_size": 18.8}, "r²SCAN against HSE06": {"on_each_member's_sign": {"agree": 2, "disagree": 0}, "on_each_pair's_order": {"agree": 1, "disagree": 0}, "mean_difference": -0.585, "mean_absolute_difference_as_percent_of_the_mean_size": 27.5, "mean_absolute_difference_in_changes_between_members_as_percent_of_their_mean_size": 1.2}}}]}